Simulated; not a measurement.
{"formula": "CaSeO3", "space_group": "P2_1/m", "property": "orbital make-up of the electronic states", "method": {"name": "r²SCAN, with Löwdin's projections of the states", "program": "our DFT code", "known_error": "In our tests on 61 crystals, our DFT code and VASP agreed within 0.05 eV on a centre and 1 point on a share nine times in ten, but another choice of orbitals often changes a share by 10 to 60% of itself, and typically moves a centre by 0.1 eV, or by 0.3 for an early metal's d and 0.7 for a metal's p."}, "notes": ["Our DFT code projects the states on free atoms' orbitals, made orthogonal by Löwdin's method, and our own script averages over energy, so counts and shares are approximate.", "A shell's centre is the mean energy of the middle 80% of its filled states, over all its element's atoms, and its marks are the means around their 10% and 90% points. Its count includes its share of the bonds, so a formally empty shell has one too.", "What a shell has below the lowest energy that is counted, as in the 2s bands of N, O and F, is left out, so its count can be short.", "Energies are from the valence-band top, and states are counted down to −12 eV. A shell may have gaps between its marks, so its centre is a mean and needn't be a level. Weight in a distant band can pull a mark far out, and the centre too.", "The shares of the highest filled and the lowest empty state are means over any states that are degenerate with them. Those within 0.3 eV can differ, since a flatter band nearby can outweigh that state.", "The rest of the states lies in shells that aren't named, such as most elements' outer s, or in no orbital, as between the atoms. Most metals' empty p shells aren't projected on, so their neighbours' counts and shares take in part of that weight.", "The empty d shell of Ca is projected on for the shares, and not for the counts.", "The d shell of Ca is wide enough to take in part of the neighbours' states, so its weight in the filled states can be too high.", "These states are calculated without spin–orbit coupling, which would split Se 4p.", "The remaining notes are on the crystal's structure and ground state.", "The gap in r²SCAN is typically 20 to 30% too narrow, by our tests."], "caution": "The crystal's structure or ground state is in some doubt; see the notes after the results.", "structure": {"cell": {"a": 4.283, "b": 5.368, "c": 6.437, "beta": 111.17}, "sites": [["Ca", "2e", 0.1584, 0.25, 0.3118], ["Se", "2e", 0.4135, 0.25, 0.8482], ["O", "2e", 0.0588, 0.25, 0.9069], ["O", "4f", 0.3422, 0.0066, 0.6656]], "relaxed_in": "r²SCAN", "starting_structure": "a calculated one from the Alexandria database"}, "values": {"filled_shells": {"Se 4p": {"electrons_per_atom": 2.1, "centre_eV": -5.02, "lower_mark_eV": -6.9, "upper_mark_eV": -1.2}, "O 2p": {"electrons_per_atom": 5.0, "centre_eV": -2.72, "lower_mark_eV": -6.0, "upper_mark_eV": -0.9}}, "shares_within_0.3_eV_of_the_valence_band_top_percent": {"O 2p": 66, "Se 4p": 17, "Ca 3d": 2, "the rest": 14}, "shares_within_0.3_eV_of_the_conduction_band_bottom_percent": {"Se 4p": 47, "O 2p": 30, "Ca 3d": 8, "the rest": 16}, "shares_of_the_highest_filled_state_percent": {"O 2p": 67, "Se 4p": 17, "Ca 3d": 2, "the rest": 14}, "shares_of_the_lowest_empty_state_percent": {"Se 4p": 47, "O 2p": 27, "Ca 3d": 10, "the rest": 16}}, "ground_state": {"method": "r²SCAN", "program": "our DFT code", "energy_above_hull_meV_per_atom": 47, "magnetic_order": "none"}, "notes_on_the_results": {"notes": ["The remaining notes are on the crystal's structure and ground state.", "The crystal lies 47 meV per atom above another structure of this formula, one from the Materials Project in space group P2_1/c."]}, "run_times": {"this_property": ["Our DFT code, r²SCAN single point with density of states, 2 runs (10 atoms, 120 k-points, 1,386-point k-mesh for the density of states): 15 to 21 s each on 16 vCPUs.", "Of these, the runs added for the analysis of the shells (methods run: r²SCAN) used 5.6 vCPU-minutes.", "Of these, the runs added for the analysis of the band edges (methods run: r²SCAN) used 4.0 vCPU-minutes.", "A calculation may also rest on runs that weren't added for it."]}}